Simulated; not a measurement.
{"formula": "GaTeCl", "space_group": "Pnnm", "property": "lattice thermal conductivity", "of": {"temperature_K": 300}, "method": {"name": "the phonons' Boltzmann equation with three-phonon, four-phonon and isotope scattering, and wave-like tunnelling between branches, on forces from r²SCAN+rVV10", "program": "The DFT code, phono3py 4.13 and FourPhonon 1.3, with our own scripts for the force constants", "known_error": "In our test of r²SCAN+rVV10 near 300 K on 14 crystals of layers or chains, and none of molecules, it was typically a factor of 1.4 from the measured value, and mostly too high."}, "notes": ["The conductivity is a mean over directions, for the perfect lattice as it is at 0 K, whether or not that survives to this temperature.", "The force constants were fitted to the forces in 118 randomly displaced supercells, with Born charges found by perturbation theory with r²SCAN.", "Across weak bonds the value is the least sure: in three layered crystals, other random supercells moved it by 11 to 24%, and the ratio of the best direction to the worst by up to 37%.", "The strongest bonds set the cubic forces' share, which says little of a loosely held atom.", "The carriers' medians are weighted by the heat that each mode carries, and that of the free path needn't be the product of the other two. These medians follow whichever modes still carry the heat, so more scattering can raise them.", "The carriers' speed along a direction is only its part that way, and the figures that name no direction are of the mean.", "Branches are counted from the lowest at each wavevector.", "The phonons' mesh has 675 wavevectors, and a listed mode's share of the heat is that of all its equivalent wavevectors together. The modes nearest Γ also stand for the longer waves that the mesh misses, so their shares, and those of the lowest frequencies, depend on the mesh.", "Tunnelling between branches is in the conductivity, and is left out of the shares of the heat and of the medians.", "Wavevectors q are in the reciprocal axes of the conventional cell.", "The values leave out spin–orbit coupling.", "The remaining notes are on the crystal's structure and ground state.", "The gap in r²SCAN+rVV10 is typically 20 to 30% too narrow, by our tests.", "With spin–orbit coupling a gap in r²SCAN+rVV10 is usually too narrow, so it needn't be nearer the real one than the gap without."], "caution": "Some of these results are doubtful; see the notes after them.", "values": {"conductivity_W_per_m_K": 2.2, "conductivity_by_axis_W_per_m_K": {"a": 2.3, "b": 0.8, "c": 3.4}, "isotopically_pure_conductivity_W_per_m_K": 2.2, "conductivity_in_100_nm_grains_W_per_m_K": 1.6, "conductivity_by_axis_within_one_100_nm_grain_W_per_m_K": {"a": 1.7, "b": 0.45, "c": 2.5}, "frequency_below_which_heat_is_carried_in_100_nm_grains_cm-1": {"50%": 45, "90%": 101}, "percent_of_heat_by_the_lowest_three_branches_in_100_nm_grains": 40, "lattice_thermal_diffusivity_mm2_per_s": 1.6, "isochoric_heat_capacity_MJ_per_m3_K": 1.37, "heat_carriers": {"median_free_path_nm": 22, "median_speed_km_per_s": 1.6, "median_lifetime_ps": 12, "percent_of_heat_capacity_that_carries_half_the_heat": 1.8}, "heat_carriers_along_the_best_direction": {"median_speed_km_per_s": 1.4, "median_lifetime_ps": 10.0, "percent_of_heat_capacity_that_carries_half_the_heat": 1.4}, "heat_carriers_along_the_worst_direction": {"median_speed_km_per_s": 1.1, "median_lifetime_ps": 48, "percent_of_heat_capacity_that_carries_half_the_heat": 0.1}, "frequency_below_which_heat_is_carried_cm-1": {"50%": 36, "90%": 88}, "percent_of_heat_by_frequency_cm-1": {"0 to 20": 21, "20 to 40": 34, "40 to 60": 22, "60 to 80": 11, "80 to 100": 5, "100 to 120": 2, "120 to 140": 0, "140 to 160": 1, "over 160": 4}, "percent_of_heat_by_branch": {"1": 18, "2": 18, "3": 15, "4": 8, "5": 10, "6": 7, "7 to 36": 23}, "modes_that_carry_the_most_heat": [{"branch": 3, "at": "q = (0, 0, 1/15)", "equivalent_wavevectors": 2, "frequency_cm-1": 21, "speed_km_per_s": 3.7, "lifetime_ps": 79, "percent_of_heat": 3.4}, {"branch": 3, "at": "q = (0, 1/5, 1/15)", "equivalent_wavevectors": 4, "frequency_cm-1": 22, "speed_km_per_s": 3.4, "lifetime_ps": 46, "percent_of_heat": 2.7}, {"branch": 2, "at": "q = (0, 1/5, 0)", "equivalent_wavevectors": 2, "frequency_cm-1": 9, "speed_km_per_s": 1.8, "lifetime_ps": 280, "percent_of_heat": 2.2}, {"branch": 4, "at": "q = (1/9, 1/5, 1/15)", "equivalent_wavevectors": 8, "frequency_cm-1": 32, "speed_km_per_s": 3.0, "lifetime_ps": 15, "percent_of_heat": 1.4}, {"branch": 4, "at": "q = (1/9, 0, 1/15)", "equivalent_wavevectors": 4, "frequency_cm-1": 31, "speed_km_per_s": 3.6, "lifetime_ps": 18, "percent_of_heat": 1.4}, {"branch": 3, "at": "q = (0, 1/5, 0)", "equivalent_wavevectors": 2, "frequency_cm-1": 12, "speed_km_per_s": 2.4, "lifetime_ps": 93, "percent_of_heat": 1.4}, {"branch": 2, "at": "q = (1/9, 0, 1/15)", "equivalent_wavevectors": 4, "frequency_cm-1": 15, "speed_km_per_s": 1.9, "lifetime_ps": 65, "percent_of_heat": 1.4}, {"branch": 1, "at": "q = (1/9, 1/5, 1/15)", "equivalent_wavevectors": 8, "frequency_cm-1": 16, "speed_km_per_s": 1.6, "lifetime_ps": 49, "percent_of_heat": 1.3}], "heat_capacity_weighted_anharmonic_linewidth_percent_of_frequency": 1.7, "cubic_forces_at_classical_thermal_displacements_percent_of_harmonic": 18, "four_phonon_percent_of_heat_carrying_phonons_scattering": 15, "tunnelling_percent_of_conductivity": 3}, "structure": {"cell": {"a": 5.847, "b": 14.401, "c": 4.086}, "sites": [["Ga", "4g", 0.0168, 0.1875, 0], ["Te", "4g", 0.2417, 0.3455, 0], ["Cl", "4g", 0.2622, 0.0727, 0]], "relaxed_in": "r²SCAN+rVV10", "starting_structure": "a measured one from the Crystallography Open Database"}, "ground_state": {"method": "r²SCAN+rVV10", "program": "dft", "energy_above_hull_meV_per_atom": 0, "magnetic_order": "none"}, "notes_on_the_results": {"notes": ["The conductivity would be 21% higher without four-phonon scattering, and 3% lower in the relaxation-time approximation.", "Our own correction for the longest sound waves, which phono3py's mesh samples poorly, gives 11% of the conductivity.", "The grains' walls are taken to scatter every phonon. The conductivity in grains includes 0.06 W/(m K) of tunnelling, which was calculated again with the walls' scattering added to the modes' widths. The values by axis within one grain include tunnelling.", "By the fitted force constants, the lowest optical mode at Γ is 23 cm⁻¹, moving the atoms mostly along c, with 57% of its kinetic energy on Te, 32% on Ga and 10% on Cl; and the lowest mode of the waves that double the cell, at q = (0, 1/2, 0), is 16 cm⁻¹, moving the atoms mostly along c, with 56% of its kinetic energy on Te, 31% on Ga and 13% on Cl. Under 40 cm⁻¹ the fit can be off by tens of cm⁻¹, and can hide a weak instability. A mode can be low because its atoms are heavy, so these shares needn't show which atom is held most loosely.", "A separate calculation of its harmonic spectrum, by frozen waves, found no imaginary mode at its own wavevectors.", "The remaining notes are on the crystal's structure and ground state.", "Learned potentials relaxed some other structures of this formula and put them higher, and DFT didn't calculate them, so one may still be lower."]}, "run_times": {"this_property": ["Drawing of randomly displaced supercells: 1 s on 4 vCPUs (AMD EPYC).", "r²SCAN+rVV10 single point, 82 runs: from 7 s (60 atoms, 2 k-points) to 30 s (60 atoms, 3 k-points) on 16 vCPUs, summing to 15 min.", "r²SCAN+rVV10 single point, 40 runs: from 12 s (36 atoms, 3 k-points) to 24 s (36 atoms, 4 k-points) on 4 vCPUs (AMD EPYC), summing to 12 min.", "r²SCAN DFPT permittivity and Born charges with their ground state (12 atoms, 48 k-points, 210-point k-mesh for the density and further k-points of its own for the field's response): 1.7 min on 16 vCPUs (AMD EPYC).", "phono3py and FourPhonon, phonon Boltzmann transport with three-phonon scattering and randomly sampled four-phonon processes, after a fit of force constants to given forces (12 atoms, 675 three-phonon q-points): 2.6 min on 16 vCPUs (Intel Xeon).", "Together these used 6.0 vCPU-hours."]}}